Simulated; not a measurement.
{"formula": "Rh2Ir2Cu", "space_group": "P-3m1", "property": "relaxed structure and formation energy", "method": {"name": "r²SCAN", "program": "dft", "known_error": "On alloys and other crystals with few anions or none in our tests, it missed measured formation enthalpies by 0.05 eV per atom and volumes by 1.5% on average. Its competing phases and elements may have used any of our builds. Put on one zero, their energies agreed within 0.13 meV per atom in nine of ten, but about one magnetic run in fifty ended in another state."}, "notes": ["A learned potential took the relaxation's first steps, and DFT finished it. No distortion of lower symmetry was looked for, except any that an order of spins or orbitals brings, so the crystal may be unstable against one.", "The values with spin–orbit coupling rest on a further run, with no atom moved. All the others leave it out.", "The hull is built from a list of measured and predicted phases of these elements, in the same method. Most of those were relaxed by a learned potential and then loosely by DFT, which in a few left the potential's cell as it was.", "In our tests the cohesive energies of 22 transition metals missed by 0.4 eV per atom on average, and a compound carries its elements' errors in proportion.", "The states at the Fermi level are averaged over about 0.1 eV.", "The formation energy is relative to fcc Rh, fcc Ir and fcc Cu.", "Our list of phases has no other structure of this formula, so none was compared."], "values": {"formation_energy_eV_per_atom": 0.054, "energy_above_hull_meV_per_atom": 76, "cohesive_energy_eV_per_atom": 5.75, "band_gap_eV": 0.0, "states_at_fermi_level_per_eV_per_atom": 1.36, "unenhanced_sommerfeld_coefficient_mJ_per_K2_per_mol_of_atoms": 3.21, "density_g_per_cm3": 15.92, "volume_Å3_per_atom": 13.64, "magnetic_order": "none", "formation_energy_with_spin_orbit_eV_per_atom": 0.05, "band_gap_with_spin_orbit_eV": 0.0, "states_at_fermi_level_with_spin_orbit_per_eV_per_atom": 1.38, "dimensions_of_bonding": 3, "is_polar": false, "nearest_neighbours_Å": {"Rh–Cu": 2.62, "Rh–Ir": 2.69}, "neighbours": {"Rh": "3 Cu at 2.62 Å, 3 Ir at 2.69 Å and 6 Rh at 2.70 Å [cuboctahedron]", "Ir": "3 Rh at 2.69 Å and 9 Ir (6 at 2.70 and 3 at 2.71 Å) [anticuboctahedron]", "Cu": "6 Rh at 2.62 Å and 6 Cu at 2.70 Å [cuboctahedron]"}, "lowest_mixture_of_other_formulas": [{"formula": "Rh4Ir5", "space_group": "I4/mmm", "share_of_atoms": 0.6, "formation_energy_eV_per_atom": -0.028, "structure_is_from": "OQMD"}, {"formula": "Rh2Ir", "space_group": "Immm", "share_of_atoms": 0.2, "formation_energy_eV_per_atom": -0.025, "structure_is_from": "Alexandria"}, {"formula": "Cu", "share_of_atoms": 0.2}], "energy_above_that_mixture_meV_per_atom": 76}, "structure": {"cell": {"a": 2.698, "c": 10.821}, "sites": [["Rh", "2d", "1/3", "2/3", 0.1945], ["Ir", "2d", "1/3", "2/3", 0.6025], ["Cu", "1a", 0, 0, 0]], "relaxed_in": "r²SCAN", "before_relaxation": {"source": "a calculated one from the Alexandria database", "space_group": "P-3m1", "cell": {"a": 2.72, "c": 10.98}, "sites": [["Rh", "2d", "1/3", "2/3", 0.195], ["Ir", "2d", "1/3", "2/3", 0.602], ["Cu", "1a", 0, 0, 0]]}}, "notes_on_the_results": {"notes": ["Weak moments appear on a coarse mesh of k-points, but not on the finest."]}, "run_times": {"relaxation_and_ground_state": ["The learned potential PET-MAD, first guess at the structure, which DFT may not use (5 atoms): 10 s on 4 vCPUs (Intel Xeon).", "r²SCAN single point, 15 runs: from 5 s (5 atoms, 676 k-points, light settings) to 40 s (10 atoms, 338 k-points, spin-polarised, light settings) on 4 vCPUs, summing to 5.2 min.", "r²SCAN single point, 4 runs (10 atoms, spin-polarised, light settings): from 14 s to 25 s (both of those: 384 k-points) on 16 vCPUs, summing to 80 s.", "r²SCAN relaxation (5 atoms, 784 k-points, spin-polarised, 5 steps): 13 s on 16 vCPUs (Intel Xeon).", "r²SCAN single point with band energies (5 atoms, 900 k-points, bands at 308 k-points): 20 s on 4 vCPUs (Intel Xeon).", "r²SCAN single point with density of states (5 atoms, 324 k-points, 2,592-point k-mesh for the density of states): 8 s on 4 vCPUs (AMD EPYC).", "r²SCAN+SOC single point with density of states (5 atoms, 324 k-points, 2,592-point k-mesh for the density of states): 13 s on 16 vCPUs (AMD EPYC).", "Together these used 52 vCPU-minutes."]}}